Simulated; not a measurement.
{"title": "A matched pair for the selective deposition of HfO₂: HfCl₄, with C₆H₆ as the inhibitor, on Cu(111) and on SiO₂", "precursor": "HfCl₄ [hafnium tetrachloride]", "inhibitor": "C₆H₆ [benzene]", "series": ["Selective deposition: HfCl₄ [hafnium tetrachloride], after each inhibitor, on two surfaces. The first is bare Cu(111), and the second is amorphous SiO₂ with 4.1 OH per nm²"], "method": "Plane-wave PAW DFT, on periodic slabs. Learned potentials quenched any glass and proposed the poses and paths, and r²SCAN+rVV10 refined the lowest, so it gives the structures, bond lengths and charges. The other functionals' energies are single points on those structures, with hybrids only where the slab has a gap. A lower pose or path may exist, and only a few sorts of first reaction were searched.", "known_errors": "Such calculations failed our test of whether they predict a measured selectivity. A kinetic rule, which we fixed beforehand, turned their energies into a call of growth on one surface, on the other, or with no selectivity. It was right for 22 of 50 published cases (44%), where always saying “no selectivity” is right for 25. Of the 25 selective cases it got 6 and had 3 backwards, and it called 9 of the other 25 selective. Where all the functionals agreed it was right for 19 of 38. On 24 further cases it got 11, as does that same guess. This tests the slabs, the energies and that rule together, and says nothing of any one energy's accuracy. The simpler comparisons of rates that are given here weren't tested themselves, and neither they nor the methods' agreement should be read as a forecast of whether or where a film grows. Each surface is one small, ideal patch, which is taken to stay as it is. A rate is that of the most reactive site that was found, however scarce, so a face with few such sites can seem as reactive as one with many. Steps, grain boundaries, dirt, later reactions, the precursor's decomposition in the gas and the growth of nuclei are left out, so a ratio of first steps' rates isn't a film's selectivity. This method's transition states missed our check against measurements: r²SCAN+rVV10 put 18 of 19, mostly of small molecules on silicon and metals, lower against the gas than experiments do, and was off by 0.38 eV on average (76% of their mean size, or 3.7 decades in a rate at 250 °C), and rev-vdW-DF2 by 0.30 eV (59%). A second check judged r²SCAN+rVV10's mean errors by pass marks that we fixed beforehand. Its measurements are mostly of small molecules, and its desorptions mostly of weakly bound ones, near 200 K. The 55 free-energy barriers to desorption from metals were 22% off, mostly too high, which passes, but is no better than guessing one value for all (rev-vdW-DF2 was 30% off, mostly too low, and misses). Without Au and Ag r²SCAN+rVV10's error is 32%, which would miss. The 31 on bare oxides and graphite were 18% off, which passes (rev-vdW-DF2 was 29% off, and misses). The 20 prefactors of desorption were 1.5 decades off, mostly too high, which only just passes, but is no better than guessing one value for all. The 16 free-energy barriers to a first reaction on metals were 26% off, mostly too low, which misses (rev-vdW-DF2 was 26% off, mostly too low, and misses). The 14 free-energy barriers to a layer's decomposition on metals were 51% off, mostly too high, which misses, and is no better than guessing one value for all (rev-vdW-DF2 was 50% off, and misses). The worst was four times too high, in a perfect layer that left its fragments no free site, and 3 more layers gave no value. The 10 chances that a precursor reacts at a collision were 4.2 decades off, too high in 8, which misses, and is no better than guessing one value for all (rev-vdW-DF2 was 4.0 decades off, too high in 8, and misses). About half of those references are our estimates from the dose that saturates a face, whereas the calculation is for its best site. The 12 chances that H₂ or CH₄ reacts at a collision with a metal were 1.6 decades off, too high in 12, which passes (rev-vdW-DF2 was 1.0 decades off, too high in 10, and passes). The 43 full layers' densities were 27% off, which misses. On metals the outcome was right for 42 of 43 molecules that react on heating, and 18 of 27 that leave whole, which misses. Another 5 of its slowest cases hadn't ended. No rate was checked for a precursor of Mo, Ru or Hf, on a native oxide, or for any precursor on a layer. The SiO₂ slab isn't in its lowest form. The values here count from the slab as it was prepared, unless they say otherwise.", "definitions": "Energies are electronic ones, in eV, with no zero-point term. A binding energy, a top and a reaction energy count from the surface and the molecule apart, and are negative where they lie lower. A reaction's top is its highest saddle, or what stands in for one, and its products may lie higher still. Its barrier is that top above the whole molecule's bound state, as it's given. No barrier was searched between that state and the gas or a path's start, so the desorption barrier is taken as the binding's size. A reaction's values are those of the site where its path was followed, and its product may lie lower at another. A table of the fastest reaction's rates takes each method's own fastest at each temperature. A star marks what is bound to the surface, and ·H a molecule or ligand that has taken up a hydrogen.", "rates": {"about": "Rates are by transition-state theory, from each named method's energies on r²SCAN+rVV10's structures, with a value for each temperature. The spread is the range of the methods' logarithms. rev-vdW-DF2 and optB88-vdW are close kin, so their agreement shows little. Gases are ideal, with their translation, rigid rotation, symmetry number and spin. Calculated vibrations are r²SCAN+rVV10's harmonic ones, of the whole molecule and of the surface's light atoms that it engages. A small imaginary one counts as real, and any under 50 cm⁻¹ is raised to that. Every site is taken to cover 0.2 nm², to match the calculated one, to ignore its neighbours and to trap each molecule that strikes it while it's empty. Desorption follows from that by detailed balance. “At once” marks a constant over kT/h, about 10¹³ s⁻¹, where this theory fails and no spread is given. A reaction's rate is how fast an unreacted site is converted for good, if that were its only reaction. A product can fall back until its by-product leaves, or until a further step uses it up, which is assumed to take a second. Only the time that a site spends unreacted is counted, so a rate can exceed that step's. An H atom that splits off an arriving molecule on a metal is assumed not to return. The rate includes the wait for a molecule, so it can't exceed the collisions, and methods that all reach that limit may still differ on the barrier. Tunnelling, other conformers and a weakly bound molecule's free gliding are left out, so the spread isn't the whole error. These are single steps on an ideal face, and not rates of growth.", "celsius": [150, 250, 350], "pressures_Pa": {"precursor": 10, "inhibitor": 100}}, "surfaces": {"Cu(111)": {"is": "bare Cu(111)", "work_function_eV": {"r²SCAN+rVV10": 4.93}}, "SiO₂": {"is": "amorphous SiO₂ with 4.1 OH per nm²", "note": "This is one patch of 1.5 nm² of one glass, whose sites differ from each other and from other patches'. It has strained small rings, and hollows about 5 Å deep.", "slab's_band_edges_from_the_vacuum_eV": {"r²SCAN+rVV10": {"highest_filled": -8.15, "lowest_empty": -1.93}, "HSE06-D3(BJ)": {"highest_filled": -9.09, "lowest_empty": -1.75}}}}, "precursor_on_the_clean_surfaces": {"Cu(111)": {"cell": "0.88 nm², 64 atoms before the gas, 4×4 k-points and 510 eV", "whole_molecule": {"held_by": "4 bonds between its Hf and the face's Cu and 3 bonds between its Cl and the face's Cu", "shortest_distances_Å": {"its Hf to the face's Cu": 2.51, "its Cl to the face's Cu": 2.43}, "its_most_stretched_bond": "Hf–Cl, by 8%", "bader_charge_of_the_bound_molecule_e": -0.3, "binding_energy_eV": {"r²SCAN+rVV10": -1.24, "rev-vdW-DF2": -0.72, "optB88-vdW": -0.78, "spread": "0.52 eV (42%)"}, "vibrations": "calculated", "desorption": {"log10_prefactor_per_second_at_250_C": 16.5, "log10_rate_constant_per_second": {"r²SCAN+rVV10": [3.0, 5.6, 7.4], "rev-vdW-DF2": [9.2, 10.6, 11.6], "optB88-vdW": [8.5, 10.1, 11.1], "spread": [6.2, 5.0, 4.2]}}}, "fastest_reaction_by_r²SCAN+rVV10_at_250_C": {"equation": "HfCl₄ → HfCl₃* + Cl*", "doubts": ["Some of these results are doubtful; see the notes after them."], "sort": "scission of its Hf–Cl bond", "lengths_at_its_top_Å": {"Hf–Cl, parting": 2.95}, "bader_charge_of_the_gas's_atoms_at_its_end_e": -0.21, "barrier_eV": {"r²SCAN+rVV10": 0.13, "rev-vdW-DF2": 0.08, "optB88-vdW": 0.08, "spread": "0.05 eV (38%)"}, "top_eV": {"r²SCAN+rVV10": -1.11, "rev-vdW-DF2": -0.64, "optB88-vdW": -0.7, "spread": "0.47 eV (42%)"}, "reaction_energy_eV": {"r²SCAN+rVV10": -1.19, "rev-vdW-DF2": -0.71, "optB88-vdW": -0.77, "spread": "0.48 eV (40%)"}, "vibrations": "calculated", "log10_prefactor_per_second_at_250_C": 12.8, "notes_on_the_results": {"doubts": ["By r²SCAN+rVV10 at 250 °C its product mostly falls back, so its rate rests on the assumed further step, and would be higher if that is quicker, as when its parts move apart on the metal or one of them desorbs."]}}, "log10_rate_of_the_fastest_reaction_per_site_per_second": {"r²SCAN+rVV10": [0.0, -1.4, -3.1], "rev-vdW-DF2": [-4.6, -6.1, -7.0], "optB88-vdW": [-3.9, -5.5, -6.5], "spread": [4.6, 4.7, 3.9]}}, "SiO₂": {"cell": "1.45 nm², 101 atoms before the gas, 1×1 k-points and 540 eV", "whole_molecule": {"held_by": "2 bonds between its Hf and the face's O and 2 hydrogen bonds between its Cl and the face's H", "shortest_distances_Å": {"its Hf to the face's O": 2.32, "its Cl to the face's H": 2.36}, "its_most_stretched_bond": "Hf–Cl, by 6%", "bader_charge_of_the_bound_molecule_e": -0.04, "binding_energy_eV": {"r²SCAN+rVV10": -1.32, "rev-vdW-DF2": -1.03, "optB88-vdW": -1.28, "HSE06-D3(BJ)": -1.36, "ωB97M-V": -1.44, "spread": "0.41 eV (31%)"}, "vibrations": "calculated", "desorption": {"log10_prefactor_per_second_at_250_C": 17.4, "log10_rate_constant_per_second": {"r²SCAN+rVV10": [3.0, 5.7, 7.6], "rev-vdW-DF2": [6.4, 8.5, 9.9], "optB88-vdW": [3.5, 6.2, 8.0], "HSE06-D3(BJ)": [2.5, 5.4, 7.3], "ωB97M-V": [1.6, 4.6, 6.7], "spread": [4.8, 3.9, 3.2]}}}, "fastest_reaction_by_r²SCAN+rVV10_at_250_C": {"equation": "O–H* + HfCl₄ → O–HfCl₃* + HCl", "sort": "exchange of its Cl with the face's O–H", "lengths_at_its_top_Å": {"O–H, parting": 1.39, "H–Cl, forming": 1.43, "Hf–O, forming": 2.1}, "barrier_eV": {"r²SCAN+rVV10": 0.59, "rev-vdW-DF2": 0.57, "optB88-vdW": 0.59, "HSE06-D3(BJ)": 0.63, "ωB97M-V": 0.72, "spread": "0.15 eV (25%)"}, "top_eV": {"r²SCAN+rVV10": -0.73, "rev-vdW-DF2": -0.47, "optB88-vdW": -0.69, "HSE06-D3(BJ)": -0.73, "ωB97M-V": -0.72, "spread": "0.26 eV (36%)"}, "reaction_energy_with_the_by_product_in_the_gas_eV": {"r²SCAN+rVV10": -0.56, "rev-vdW-DF2": -0.43, "optB88-vdW": -0.59, "HSE06-D3(BJ)": -0.66, "ωB97M-V": -0.67, "spread": "0.24 eV (43%)"}, "desorption_barrier_of_the_by_product_eV": {"r²SCAN+rVV10": 0.5, "rev-vdW-DF2": 0.4, "optB88-vdW": 0.49, "HSE06-D3(BJ)": 0.43, "ωB97M-V": 0.49, "spread": "0.10 eV (20%)"}, "vibrations": "calculated", "log10_prefactor_per_second_at_250_C": 12.5}, "log10_rate_of_the_fastest_reaction_per_site_per_second": {"r²SCAN+rVV10": [4.2, 4.1, 4.0], "rev-vdW-DF2": [4.1, 3.7, 3.1], "optB88-vdW": [4.2, 4.1, 4.0], "HSE06-D3(BJ)": [4.2, 4.1, 4.0], "ωB97M-V": [4.1, 4.1, 4.0], "spread": [0.1, 0.4, 0.9]}}}, "inhibitor_on_the_clean_surfaces": {"Cu(111)": {"cell": "0.88 nm², 64 atoms before the gas, 4×4 k-points and 510 eV", "whole_molecule": {"held_by": "no bond or hydrogen bond, going by distances", "shortest_distances_Å": {"its C to the face's Cu": 2.8}, "bader_charge_of_the_bound_molecule_e": 0.02, "binding_energy_eV": {"r²SCAN+rVV10": -0.79, "rev-vdW-DF2": -0.54, "optB88-vdW": -0.63, "spread": "0.25 eV (32%)"}, "vibrations": "calculated", "desorption": {"log10_prefactor_per_second_at_250_C": 14.9, "log10_rate_constant_per_second": {"r²SCAN+rVV10": [6.5, 8.2, 9.2], "rev-vdW-DF2": [9.6, 10.6, 11.3], "optB88-vdW": [8.4, 9.7, 10.5], "spread": [3.1, 2.4, 2.1]}}}, "fastest_reaction_by_r²SCAN+rVV10_at_250_C": {"equation": "C₆H₆ → C₆H₅* + H*, by C–H scission", "doubts": ["Some of these results are doubtful; see the notes after them."], "sort": "scission of one of its C–H bonds", "lengths_at_its_top_Å": {"C–H, parting": 1.77}, "bader_charge_of_the_gas's_atoms_at_its_end_e": -0.7, "barrier_eV": {"r²SCAN+rVV10": 1.57, "rev-vdW-DF2": 1.66, "optB88-vdW": 1.81, "spread": "0.24 eV (15%)"}, "top_eV": {"r²SCAN+rVV10": 0.78, "rev-vdW-DF2": 1.12, "optB88-vdW": 1.18, "spread": "0.40 eV (51%)"}, "reaction_energy_eV": {"r²SCAN+rVV10": 0.0, "rev-vdW-DF2": 0.43, "optB88-vdW": 0.46, "spread": "0.46 eV"}, "vibrations": "calculated", "log10_prefactor_per_second_at_250_C": 12.6, "notes_on_the_results": {"doubts": ["By r²SCAN+rVV10 at 250 °C its H could return within a second, so its rate holds only if that H is carried off."]}}, "log10_rate_of_the_fastest_reaction_per_site_per_second": {"r²SCAN+rVV10": [-5.2, -3.6, -2.5], "rev-vdW-DF2": [-9.2, -6.9, -5.3], "optB88-vdW": [-9.9, -7.5, -5.8], "spread": [4.7, 3.9, 3.3]}}, "SiO₂": {"cell": "1.45 nm², 101 atoms before the gas, 1×1 k-points and 540 eV", "whole_molecule": {"held_by": "no bond or hydrogen bond, going by distances", "shortest_distances_Å": {"its C to the face's H": 2.33}, "bader_charge_of_the_bound_molecule_e": 0.04, "binding_energy_eV": {"r²SCAN+rVV10": -0.66, "rev-vdW-DF2": -0.61, "optB88-vdW": -0.84, "HSE06-D3(BJ)": -0.78, "ωB97M-V": -0.7, "spread": "0.23 eV (35%)"}, "vibrations": "calculated", "desorption": {"log10_prefactor_per_second_at_250_C": 15.1, "log10_rate_constant_per_second": {"r²SCAN+rVV10": [8.5, 9.8, 10.6], "rev-vdW-DF2": [9.0, 10.2, 11.0], "optB88-vdW": [6.3, 8.0, 9.1], "HSE06-D3(BJ)": [7.1, 8.6, 9.7], "ωB97M-V": [8.0, 9.4, 10.3], "spread": [2.7, 2.2, 1.9]}}}, "reactions": "None was found, of the sorts that are searched."}}, "inhibitor_layers": {"Cu(111)": {"no_layer": "No layer was built, since by r²SCAN+rVV10 the whole molecule leaves within a second even at 100 °C, and no reaction that was found would leave a lasting product within an hour at 1 kPa and up to 400 °C."}, "SiO₂": {"no_layer": "No layer was built, since by r²SCAN+rVV10 the whole molecule leaves within a second even at 100 °C, and no reaction that was found would leave a lasting product within an hour at 1 kPa and up to 400 °C."}}, "comparison": {"about": "These are calculated steps on ideal slabs, and no forecast of whether or where a film grows, even where the methods agree. A rule that we built on such steps called 22 of 50 published cases of selective deposition rightly (44%), where always saying “no selectivity” gets 25. What follows comes from the same states as the rates above. The precursor's uptake is how often an empty site gains it for at least a second. Where the bound molecule stays that long, every collision is assumed to count, less any that a calculated saddle before that state turns back. Otherwise it's the collisions times the chance of its likeliest reaction that leaves its central atom there. It has a range where a product can fall back or carry that atom off, or where the whole molecule, if it ignored its neighbours, would fill most sites but leaves within a second, as the further step that uses that state up takes a second or no time. Where r²SCAN+rVV10 has a by-product leave within that second, its calculated exit is the further step, and gives no range. By our own criterion the inhibitor stays where a lone molecule takes the layer's form within 100 s at 100 Pa, and then can't return to the gas within a second. A form that loses an H to a metal, or an acidic one to a bare metallic nitride's N or a metal's adsorbed O (whose hop to the metal is assumed), stays instead unless it's over 0.2 eV uphill in free energy, with that H adsorbed or gone as H₂ at 0.1 Pa, and always where we lack the H's energy. The layer is then taken to be complete, unless heat removes one of its molecules, or takes one over the top of a scission on a metal (other than a β hydrogen's), within a second, which may only thin it, and the precursor then has no rate. Nor has it where a form that wouldn't last crosses such a top, or loses one of two fragments other than H, sooner than it returns to the gas. Otherwise, where no form stays the surface is taken to be clean, though a few molecules may still break there, and where only another form does, whose layer wasn't calculated, the precursor has no rate. A layer is full by our own cut-off on what a further molecule gains, and a missing molecule's site is as it was before the inhibitor came. Further bonds, cross-links and reactions of a molecule's leftover ligands are left out, and only a few sorts of loss were searched. A form that has given off a by-product is assumed not to return, though on a hydroxylated oxide it might, by taking a neighbouring OH's proton.", "the_inhibitor's_fate": {"Cu(111)": {"r²SCAN+rVV10": ["doesn't stay", "doesn't stay", "doesn't stay"], "rev-vdW-DF2": ["doesn't stay", "doesn't stay", "doesn't stay"], "optB88-vdW": ["doesn't stay", "doesn't stay", "doesn't stay"]}, "SiO₂": {"r²SCAN+rVV10": ["doesn't stay", "doesn't stay", "doesn't stay"], "rev-vdW-DF2": ["doesn't stay", "doesn't stay", "doesn't stay"], "optB88-vdW": ["doesn't stay", "doesn't stay", "doesn't stay"], "HSE06-D3(BJ)": ["doesn't stay", "doesn't stay", "doesn't stay"], "ωB97M-V": ["doesn't stay", "doesn't stay", "doesn't stay"]}}, "log10_of_the_precursor's_uptake_on_Cu(111)_over_that_on_SiO₂": {"without the inhibitor": {"r²SCAN+rVV10": ["-3.0 to 0.0", "-5.5 to 0.0", "-7.1 to 0.0"], "rev-vdW-DF2": ["-8.7 to 0.1", "-9.8 to 0.4", "-10.1 to 0.9"], "optB88-vdW": ["-8.1 to 0.0", "-9.6 to 0.0", "-10.5 to 0.0"], "spread": [5.7, 4.3, 3.4]}}, "at_250_C": {"the inhibitor": "By r²SCAN+rVV10, on Cu(111) the inhibitor doesn't stay, and on SiO₂ it doesn't stay.", "without the inhibitor": "By r²SCAN+rVV10, on Cu(111) the precursor is taken up by reacting (HfCl₄ → HfCl₃* + Cl*), at about 10^-1 s⁻¹, or at about 10^4 s⁻¹ if that product, which can fall back, is used up at once. On SiO₂ the precursor is taken up by reacting (O–H* + HfCl₄ → O–HfCl₃* + HCl), at about 10^4 s⁻¹. Its calculated uptake is left undecided between the two by all 3 methods."}}, "run_times": {"about": "Measured hours of all the calculations that this pair draws on, most of which other records share. A card is a GPU.", "programs": ["dft", "dft", "PET-MAD-S 1.6.0", "simple-dftd3 1.7"], "r²SCAN+rVV10": {"core_hours": 149.31}, "rev-vdW-DF2": {"core_hours": 15.05}, "optB88-vdW": {"core_hours": 14.78}, "HSE06-D3(BJ)": {"core_hours": 0.15, "card_hours": 0.03}, "ωB97M-V": {"core_hours": 0.32, "card_hours": 0.06}, "searches, and other runs": {"core_hours": 71.44, "card_hours": 0.04}}}